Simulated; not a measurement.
{"formula": "GaAl7N8", "space_group": "Cm", "property": "a dopant's or impurity's charge states, levels and formation energy", "of": {"defect": "Sc on Ga's site"}, "series": ["Guests on Ga's site in GaAl7N8 (Cm)", "Sc on Ga's site in different crystals"], "results": {"r²SCAN": {"method": {"name": "r²SCAN supercell at one k-point, searched from several starting structures in PBEsol, corrected for its size, and set against HSE06's band edges, with the energies of the states that are stable or nearly so from a larger supercell of 128 atoms", "program": "VASP 6.6.1 for the supercells and the alignment of the band edges, and our DFT code for the host's permittivities, gap in HSE06 and competing phases, with our own scripts for the search, the relaxations and the size correction", "known_error": "As it's run here, against 16 measured levels of s and p elements on a site (12 in Si or Ge), this method was 0.09 eV off on average, or 7% of the gap (34% at worst), where guessing mid-gap is 31% off. That passed our mark. It gave no value for 2 more. The tests of the method as it's run here weren't blind: the calculation, and our rules for which values count, were refined after results on those cases had been seen, though nothing was fitted to them. Localised holes have come out as much as 0.8 eV too deep, which for Zn in Ga₂O₃ was 108% of the measured depth. Formation energies were checked only for 8 interstitial 3d metals in Si, and were 0.43 eV (16%) from measured ones on average, and mostly too low.", "formation_energies": "They are VASP's, all lowered by 0.06 eV, which is our DFT code's difference from it on single points at a charge of 0, each with its own elements. That is because VASP's PAW files here are lighter."}, "values": {"host_band_gap_in_HSE06_eV": 5.23, "stable_charges": [1, 0], "transition_levels": [{"charges": "+1/0", "rests_on": "the carrier's orbital in the distorted cell without it, which avoids self-interaction", "above_valence_band_eV": 0.14, "below_conduction_band_eV": 5.09, "kind": "hole localised at the defect"}], "formation_energy_with_fermi_level_at_valence_band_top_eV": {"+1": 1.15, "0": 1.28, "-1": 6.89}, "formation_energy_with_fermi_level_in_mid_gap_eV": 1.28, "growth_for_these_energies": {"favours_the_defect": "most", "chemical_potentials_from_elements_at_0_K_eV": {"Sc": -3.06, "Ga": 0.0}, "in_equilibrium_with": ["solid GaN from the Materials Project", "solid ScN from the Materials Project"]}, "unpaired_electrons": {"+1": 1, "0": 0}}, "bader_charges": {"method": "Bader's partition of r²SCAN's density in our DFT code, on VASP's structures and spins, in units of e. They are usually much smaller than formal charges.", "by_the_cell's_charge": {"0": {"guest": 1.88, "atom_that_it_replaces": 1.65, "nearest_neighbours": [{"element": "N", "count": 4, "mean_charge": -2.34, "in_the_perfect_crystal": -2.29}]}}}, "second_code": {"method": "Our DFT code repeated the stable states in r²SCAN as single points on VASP's structures and spins, with its own PAW files and its own energies of the elements. It then searched each for a lower electronic state, with the spin free and the atoms held. The structures, the band edges, any change in a larger supercell and any hydrogen-like estimate are taken from the first calculation, so those aren't checked. For a localised carrier only the closed shell at its structure was repeated, since its energy is taken from that.", "levels_above_valence_band": {"(+1/0)": {"VASP_eV": 0.14, "dft_eV": 0.13, "difference_as_percent_of_the_gap": -0.2}}, "formation_energy_from_the_elements_in_mid_gap": {"VASP_eV": -1.72, "dft_eV": -1.78, "difference_as_percent": -3.4}, "search_by_charge": {"0": "It found no state more than 0.05 eV lower."}}}, "HSE06": {"method": {"name": "HSE06 supercell at one k-point, with the atoms relaxed from where r²SCAN left them after a search in PBEsol, and corrected for its size, with r²SCAN's changes of energy in a larger supercell of 128 atoms", "program": "Our DFT code, after the semilocal runs in VASP 6.6.1, with our own scripts for the search, the relaxations and the size correction", "known_error": "As it's run here, against 18 measured levels of s and p elements on a site (13 in Si or Ge), this method was 0.08 eV off on average, or 9% of the gap (36% at worst), and mostly too high, where guessing mid-gap is 32% off. That passed our mark. The tests of the method as it's run here weren't blind: the calculation, and our rules for which values count, were refined after results on those cases had been seen, though nothing was fitted to them. It usually binds a localised hole less deeply than the study in r²SCAN does."}, "values": {"host_band_gap_eV": 5.23, "stable_charges": [0], "transition_levels": []}}, "DD-RSH-CAM": {"method": {"name": "DD-RSH-CAM supercell at one k-point, with the atoms relaxed from where r²SCAN left them after a search in PBEsol, and corrected for its size, with r²SCAN's changes of energy in a larger supercell of 128 atoms", "program": "Our DFT code, after the semilocal runs in VASP 6.6.1, with our own scripts for the search, the relaxations and the size correction", "known_error": "As it's run here, against 16 measured levels of s and p elements on a site (13 in Si or Ge), this method was 0.10 eV off on average, or 10% of the gap (42% at worst), and mostly too high, where guessing mid-gap is 31% off. That passed our mark. It gave no value for 2 more. The tests of the method as it's run here weren't blind: the calculation, and our rules for which values count, were refined after results on those cases had been seen, though nothing was fitted to them. Localised holes have come out over 1 eV too deep, which for Li in MgO is over 150% of the measured depth."}, "values": {"host_band_gap_eV": 5.99, "stable_charges": [1, 0], "transition_levels": [{"charges": "+1/0", "above_valence_band_eV": 0.32, "below_conduction_band_eV": 5.66}], "capture_of_a_carrier": {"charge_before": 1, "captures": "electron", "zero_phonon_line_eV": 5.66, "relaxation_energy_eV": 0.83, "mean_phonon_energy_meV": 74, "huang_rhys_factor": 11.2, "classical_barrier_to_nonradiative_capture_eV": 7.03, "emission_peak_if_radiative_eV": 4.83, "emission_width_at_300_K_eV": 0.62}}}}, "agreement": "The functionals r²SCAN, HSE06 and DD-RSH-CAM disagree on whether this defect can turn positive (a donor level): in r²SCAN and DD-RSH-CAM it is stable at a charge of +1 and 0; in HSE06 at 0. A level counts here however deep it is, and needn't dope the crystal. The one level that can be compared is (+1/0): r²SCAN and DD-RSH-CAM put it 3% and 5% of the way up their gaps, and differ by 2% of the gap. These results aren't independent: the hybrids start from r²SCAN's structures and spins, or from each other's, and try no other charge, and r²SCAN takes HSE06's band edges.", "formation_energy_from_the_elements_in_mid_gap": {"about": "The guest comes from its element at 0 K, and any atom that it replaces returns to its own, so no compound limits their chemical potentials. The Fermi level is in the middle of HSE06's gap, and each method has its own lowest charge there. The elements have r²SCAN's structures and magnetic orders in each method, but for weak moments and moves worth under 0.05 eV, and any change that r²SCAN found in a larger supercell is added in each. Unless it's noted otherwise, the r²SCAN and rev-vdW-DF2 values are VASP's, shifted by our DFT code's difference from it on single points in r²SCAN. The HSE06 value comes from the same code and supercells as its levels, with no dispersion forces. The rev-vdW-DF2 value comes from single points in VASP on r²SCAN's structures and spins, at each charge within 0.5 eV of the lowest in r²SCAN. HSE06's and rev-vdW-DF2's formation energies haven't been checked against measurements. HSE06's value rests on elemental Sc, and a hybrid is poorly suited to a metal with partly filled d bands.", "r²SCAN": {"program": "VASP, shifted towards our DFT code", "charge": 0, "energy_eV": -1.78}, "HSE06": {"program": "our DFT code", "charge": 0, "energy_eV": -1.82, "by_charge_with_fermi_level_at_valence_band_top_eV": {"0": -1.82}}, "rev-vdW-DF2": {"program": "VASP, shifted towards our DFT code", "charge": 0, "energy_eV": -1.73}, "agreement": {"on_the_sign": "they agree", "spread_eV": 0.09, "spread_as_percent_of_the_mean_size": 5}}, "explaining_quantities": {"about": "These are for the first supercell, and the charges that came out stable, except those whose energy is only an estimate. Each functional relaxes from the last one's structure, and stops once it's predicted to gain under 8 meV more (16 in r²SCAN, after its first step), so distances may be a few hundredths of an Å off its own minimum, or still the last one's. One k-point can split bonds that should be equal, by as much as 6% for a soft centre in a narrow gap, and so a splitting of that size doesn't show a real distortion. A guest's move off its site may be false too. Orbitals are Kohn–Sham ones at the supercell's one k-point, which misses the band edges, and count from that functional's own valence-band top with no correction for the cell's charge, so they aren't transition levels. The nearest atoms needn't all be bonded.", "host_band_edges_on_r²SCAN's_structure_with_the_mean_potentials_aligned": {"r²SCAN": {"valence_band_top_eV": 0.0, "conduction_band_bottom_eV": 4.48}, "HSE06": {"valence_band_top_eV": -0.63, "conduction_band_bottom_eV": 4.59}}, "host_static_permittivity_in_r²SCAN_principal_values": [8.0, 8.0, 9.3], "r²SCAN": {"moments_and_shares": "within VASP's atomic spheres", "nearest_atoms_of_the_replaced_atom_Å": {"N": [1.94, 1.94, 1.94, 1.95]}, "by_charge": {"+1": {"nearest_atoms_Å": {"N": [2.02, 2.02, 2.07, 2.12]}, "guest_off_its_site_Å": 0.11, "largest_move_of_a_host_atom_Å": 0.26, "percent_of_the_trapped_carrier_on_the_guest": 16}, "0": {"nearest_atoms_Å": {"N": [2.05, 2.05, 2.06, 2.08]}, "guest_off_its_site_Å": 0.05, "largest_move_of_a_host_atom_Å": 0.13, "the_cell's_moment_μB": 0, "highest_filled_orbital": {"eV": -0.16, "percent_on_the_guest": 2}, "lowest_empty_orbital": {"eV": 5.17, "percent_on_the_guest": 75}}}}, "HSE06": {"moments_and_shares": "Hirshfeld's and Voronoi's, in our DFT code", "nearest_atoms_of_the_replaced_atom_Å": {"N": [1.93, 1.93, 1.94, 1.95]}, "by_charge": {"0": {"nearest_atoms_Å": {"N": [2.02, 2.02, 2.03, 2.06]}, "guest_off_its_site_Å": 0.07, "largest_move_of_a_host_atom_Å": 0.11, "the_cell's_moment_μB": 0, "highest_filled_orbital": {"eV": -0.18, "percent_on_the_guest": 1}, "lowest_empty_orbital": {"eV": 6.1, "percent_on_the_guest": 26}}}}, "DD-RSH-CAM": {"moments_and_shares": "Hirshfeld's and Voronoi's, in our DFT code", "nearest_atoms_of_the_replaced_atom_Å": {"N": [1.93, 1.93, 1.94, 1.95]}, "by_charge": {"+1": {"nearest_atoms_Å": {"N": [2.01, 2.01, 2.06, 2.15]}, "guest_off_its_site_Å": 0.1, "largest_move_of_a_host_atom_Å": 0.27, "the_cell's_moment_μB": 1, "moment_on_the_guest_μB": 0.09, "highest_filled_orbital": {"eV": -0.25, "percent_on_the_guest": 0}, "lowest_empty_orbital": {"eV": 1.87, "percent_on_the_guest": 11}}, "0": {"nearest_atoms_Å": {"N": [2.03, 2.03, 2.03, 2.07]}, "guest_off_its_site_Å": 0.06, "largest_move_of_a_host_atom_Å": 0.11, "the_cell's_moment_μB": 0, "highest_filled_orbital": {"eV": -0.19, "percent_on_the_guest": 1}, "lowest_empty_orbital": {"eV": 7.04, "percent_on_the_guest": 8}}}}}, "structure": {"host": {"relaxed_in": "r²SCAN", "relaxed_by": "our DFT code", "cell": {"a": 10.019, "b": 6.231, "c": 7.364, "beta": 132.87}, "sites": [["Ga", "2a", 0, 0, 0], ["Al", "2a", 0.0854, 0, 0.6667], ["Al", "2a", 0.5012, 0, 0.0005], ["Al", "2a", 0.5827, 0, 0.666], ["Al", "4b", 0.2511, 0.2502, 0.5008], ["Al", "4b", 0.3348, 0.2494, 0.1681], ["N", "2a", 0.3109, 0, 0.0007], ["N", "2a", 0.3929, 0, 0.6667], ["N", "2a", 0.8052, 0, 1], ["N", "2a", 0.8928, 0, 0.6602], ["N", "4b", 0.0613, 0.2506, 0.5008], ["N", "4b", 0.1471, 0.2548, 0.1709]], "starting_structure": "an ordered model of a disordered alloy, made by putting other elements into a structure from the Materials Project or the Crystallography Open Database and relaxing it with the learned potential PET-OMat"}, "defect_in_r²SCAN": {"supercell_vectors_Å": [[-5.009, -6.231, -5.396], [5.009, -6.231, 5.396], [-5.01, -6.231, 5.398]], "the_16_nearest_atoms_from_the_guest_by_charge_Å": {"+1": [["N", 0.54, 1.66, 1.02], ["N", 0.54, -1.66, 1.02], ["N", -2.07, 0.0, 0.04], ["N", 0.61, 0.0, -2.03], ["N", 2.95, 0.0, 0.05], ["Al", 2.43, 1.59, 0.99], ["Al", 2.43, -1.59, 0.99], ["Al", 2.54, 0.0, -1.79], ["Al", -0.1, 3.14, 0.07], ["Al", -0.1, -3.14, 0.07], ["Al", -0.13, -1.63, -2.7], ["Al", -0.13, 1.63, -2.7], ["Al", -2.64, 0.0, -1.75], ["Al", -2.61, -1.56, 0.96], ["Al", -2.61, 1.56, 0.96], ["Al", -0.1, 1.57, 2.78]], "0": [["N", 0.6, 1.69, 0.99], ["N", 0.6, -1.69, 0.99], ["N", 0.61, 0.0, -1.96], ["N", -2.08, 0.0, 0.0], ["N", 3.01, 0.0, 0.01], ["Al", 2.47, -1.58, 0.93], ["Al", 2.47, 1.58, 0.93], ["Al", 2.49, 0.0, -1.84], ["Al", -0.04, 3.15, 0.01], ["Al", -0.04, -3.15, 0.01], ["Al", -0.04, -1.57, -2.73], ["Al", -0.04, 1.57, -2.73], ["Al", -2.58, -1.57, 0.91], ["Al", -2.58, 1.57, 0.91], ["Al", -2.58, 0.0, -1.81], ["Al", -0.05, 1.59, 2.73]]}}}, "notes": {"on all the methods": ["Charges from +2 to −2 were calculated, in a supercell of 64 atoms whose images lie 9.6 Å apart. There, at one mean-value k-point, away from Γ, VASP relaxed 43 defect structures with PBEsol, and then, with r²SCAN, the best at each charge that the defect held. A relaxation stops, often at its first step in the second functional, once it is predicted to gain under 4 meV more in the first or 8 meV in the second (16 after its first step), and that gain is counted. One that runs out of steps may have up to 50 meV left. The size correction (after Kumagai and Oba) uses a static permittivity of 8.0 to 9.3 by axis. Of the structures in PBEsol, 16 began from random distortions, at charges of 0 and −1. Where PBEsol left other forms near the best there, the lowest few were relaxed in r²SCAN too. That stage found no clearly lower state that is counted.", "An electron that might trap itself beside it wasn't sought.", "Only the nearest neighbours are listed, so longer bonds may be left out.", "Every value leaves out spin–orbit coupling, which in r²SCAN hardly changes the host's gap.", "The host was relaxed with its symmetry kept. On a coarser k-mesh that both codes took, VASP's gap with the supercell's PAW files differs from our DFT code's in HSE06 by −0.008 eV (−0.2%), and in DD-RSH-CAM by −0.045 eV (−0.7%). The conduction-band bottom is set by our DFT code's gap, so depths below it from VASP's cells would change by as much against VASP's own.", "DD-RSH-CAM's share of exact exchange comes from the electronic permittivity in r²SCAN, and wasn't made self-consistent. Fitted to the screening in the random-phase approximation on r²SCAN's bands, its inverse range is 1.44 Å⁻¹.", "The search can still miss a lower structure. In 91 settled defects of a random sample, twelve further random starting structures at each charge that they held lowered the least energy at some Fermi level by over 0.1 eV in 11, in r²SCAN's first supercell. The median of those falls was 0.4 eV (17% of the gap), and the largest 1.9 eV. Counting unstable charges too, 27 of 424 states fell by over 0.1 eV. This record's values include no such further random structures.", "To scale any error here, 0.1 eV is 1.9% of this crystal's gap in HSE06. The tests and other runs of ours that the methods' notes cite mostly used earlier builds of the programs."], "on r²SCAN": ["Aligned by the mean electrostatic potential, HSE06's valence-band top lies 0.63 eV below r²SCAN's, and its conduction-band bottom 0.11 eV above r²SCAN's, whose gap is 4.48 eV with the supercell's settings. Unless it is said below, a deep level stays put while those edges move, so its depth changes by that edge's shift.", "With r²SCAN, VASP also relaxed the states that are stable or nearly so in a larger supercell, of 128 atoms whose images lie 11.8 Å apart, and corrected them likewise. That changed their energies by −0.01 eV at +1 with the hole trapped and +0.04 eV at 0. The results include those changes, while the structures are the first cell's. Any other charge takes the change of the nearest one that was repeated without a trapped carrier. Counting from the valence-band top, the first cell alone gave (+1/0) at 0.09 eV.", "At the level (+1/0) the hole is localised on a single N (one with 3 Al and 1 Sc neighbours). Its energy is taken from the orbital that it empties, in the distorted cell with that orbital filled, since r²SCAN would spread it out, and moves with the valence-band top from r²SCAN to HSE06. No negative state was found to be stable in the gap (though the crossing (0/−1) lies only 0.38 eV inside the conduction band).", "At a charge of 0, it has 4 N at 2.05 to 2.08 Å, where Ga had 4 N at 1.94 Å. At a charge of +1 the defect has the localised hole. 48% of its orbital is on one N, with 16% on one Sc and 14% in all on two more N nearby. The first N's 3 bonds to Al, of 1.87 Å, lengthen by 0.05 Å, and its bond to Sc, of 2.06 Å, lengthens by 0.06 Å.", "These energies put the crystal 2 meV per atom above its competing phases of other formulas, which is within the functional's error, so it is taken as level with them, which narrows the chemical potentials' range or fixes them.", "Where Sc has a partly filled d or f shell, its levels are less sure, since r²SCAN misplaces such a shell.", "These further numbers aren't settled. The distortion that traps the hole costs 0.58 eV, so that its light would peak at 4.51 eV.", "With the Fermi level at the valence-band top, the formation energy is 13.03 eV at a charge of −2. By these runs that charge is never stable, and in a larger cell the defect may not keep it.", "N₂ is taken as no richer than at 1000 K and 1 bar, and all else is at 0 K.", "HSE06 often makes so wide a gap too narrow, by a few tenths of an eV or, in the widest, by over 2 eV, so levels may lie further from one edge or both than is given, and one just inside the true gap may be missed. The edges' error also passes into the formation energies of charged states, and of those with a shallow or localised carrier.", "The chemical potentials rest on energies at 0 K in r²SCAN, by our DFT code, of the elements, the host and any competing phases, each relaxed within its symmetry and searched for lower magnetic states in small cells. Those phases were picked from lists of known and predicted crystals by earlier calculations and learned potentials' estimates, so one may have been missed. Unmeasured cells that seem to be only the host with a little of the guest weren't counted.", "The formation energy depends only on the difference between the two chemical potentials, and other pairs may give the same."], "on HSE06": ["Our DFT code then relaxed the perfect cell and five of the defect's structures in HSE06, on the same lattice. The perfect cell's atoms moved by up to 0.01 Å, which gained 0.01 eV, and the defect's structures were given the same moves beforehand. The valence-band top and the gap of 5.23 eV are HSE06's by our DFT code for the crystal's own cell, whose atoms were relaxed likewise, but on a k-mesh and with its symmetry kept. That hardly changed the gap.", "At each structure's end our DFT code searched for a lower electronic state, with the net spin free. The atoms were held in that search, so it can miss a state that is lower only once they have moved. For the states that count it found none more than 0.03 eV lower.", "With r²SCAN, VASP also relaxed the states that are stable or nearly so in a larger supercell, of 128 atoms whose images lie 11.8 Å apart, and corrected them likewise. That changed their energies by −0.01 eV at +1 and +0.04 eV at 0. HSE06 wasn't run in that cell, and its energies at those charges are given the same changes. Any other charge takes the change of the nearest one that was repeated without a trapped carrier. Where its own hole is spread and not trapped, that state takes the change of the one without it.", "The defect is neutral at every Fermi level, with no level found in the gap. No positive state was found to be stable in the gap (though the crossing (+1/0) lies only 0.29 eV inside the valence band). No negative state was found to be stable in the gap (though the crossing (0/−1) lies only 0.36 eV inside the conduction band).", "Counting from the valence-band top, the study from r²SCAN's energies, in the same gap, has (+1/0) at 0.14 eV. That study's energy at a charge of +1 isn't plain r²SCAN's, whose self-interaction tends to spread a carrier. The trapped hole's energy is taken from its orbital, as calculated in the same structure without that carrier.", "At a charge of 0, it has 4 N at 2.02 to 2.06 Å, where Ga had 4 N at 1.93 Å.", "The defect's own relaxation in HSE06 gained 0.02 eV at +2, 0.01 eV at +1, 0.01 eV at 0, 0.01 eV at −1 and 0.02 eV at −2.", "Where Sc has a partly filled d or f shell, its levels are less sure, since its starting structures and spins come from semilocal functionals, and a hybrid too can misplace such a shell.", "HSE06 often makes so wide a gap too narrow, by a few tenths of an eV or, in the widest, by over 2 eV, so levels may lie further from one edge or both than is given, and one just inside the true gap may be missed."], "on DD-RSH-CAM": ["Our DFT code then relaxed the perfect cell and six of the defect's structures in DD-RSH-CAM, on the same lattice. The perfect cell's atoms moved by up to 0.01 Å, which gained 0.00 eV, and the defect's structures were given the same moves beforehand. The valence-band top and the gap of 5.99 eV are DD-RSH-CAM's by our DFT code for the crystal's own cell, whose atoms were relaxed likewise, but on a k-mesh and with its symmetry kept. That hardly changed the gap. DD-RSH-CAM's share of exact exchange falls from 100% at short range to 23% at long range, which is the inverse of the crystal's electronic permittivity, and is half way between at 0.3 Å.", "At each structure's end our DFT code searched for a lower electronic state, with the net spin free. The atoms were held in that search, so it can miss a state that is lower only once they have moved. For the states that count it found none more than 0.03 eV lower.", "With r²SCAN, VASP also relaxed the states that are stable or nearly so in a larger supercell, of 128 atoms whose images lie 11.8 Å apart, and corrected them likewise. That changed their energies by −0.01 eV at +1 and +0.04 eV at 0. DD-RSH-CAM wasn't run in that cell, and its energies at those charges are given the same changes. Any other charge takes the change of the nearest one that was repeated without a trapped carrier. Where its own hole is spread and not trapped, that state takes the change of the one without it.", "As the Fermi level rises through the gap, the defect's charge goes from +1 to 0. (+1/0) lies 0.32 eV above the valence-band top and 5.66 eV below the conduction-band bottom. No negative state was found to be stable in the gap (though the crossing (0/−1) lies only 0.23 eV inside the conduction band).", "Counting from the valence-band top, the study from r²SCAN's energies, in HSE06's gap of 5.2 eV, has (+1/0) at 0.14 eV. That puts (+1/0) 5.09 eV below HSE06's conduction-band bottom. That study's energy at a charge of +1 isn't plain r²SCAN's, whose self-interaction tends to spread a carrier. The trapped hole's energy is taken from its orbital, as calculated in the same structure without that carrier.", "At a charge of 0, it has 4 N at 2.03 to 2.07 Å, where Ga had 4 N at 1.94 Å. At a charge of +1, with one unpaired electron and 64% of the atoms' spin on one N, it has 4 N at 2.01 to 2.15 Å, where Ga had 4 N at 1.94 Å.", "The defect's own relaxation in DD-RSH-CAM gained 0.03 eV at +2, 0.04 eV at +1, 0.01 eV at 0, 0.01 eV at −1 and 0.02 eV at −2.", "At a charge of +1 the defect can capture an electron from the conduction-band bottom, which frees 5.66 eV. The atoms then move, by 1.3 amu^½ Å in mass-weighted distance, and give 0.83 eV to phonons, so the emission peaks at 4.83 eV. Of that relaxation, 0.22 eV is the correction for the cell's size, mostly for the ions' polarisation beyond it. The motion and its forces are only those within the cell. By the forces that set off that motion, the phonons' mean energy is 74 meV, and so the Huang–Rhys factor is 11. That makes the band 0.58 eV wide at half its height in the cold, and 0.62 eV at 300 K. The two states' parabolas cross 7.0 eV up, which is the classical barrier to capture without light. Any error in DD-RSH-CAM's gap passes into these energies. Stiff modes rule the phonons' mean energy, so the Huang–Rhys factor is a lower bound. This hybrid's light, as it's calculated here, wasn't checked against measurement.", "Where Sc has a partly filled d or f shell, its levels are less sure, since its starting structures and spins come from semilocal functionals, and a hybrid too can misplace such a shell.", "The search can miss holes that are trapped on separate anions, and the hybrid was given a further start for them only where its notes say so, on one choice of atoms. So a state with several holes may lie lower than any here, by some tenths of an eV or more, which would move or add levels on the valence band's side."]}, "run_times": ["HSE06 single point, with a search for lower states, in our DFT code (64 atoms): 99 s on 8 vCPUs (AMD EPYC).", "HSE06 relaxation, with a search for lower states, in our DFT code, 6 runs (64 atoms): 53 to 567 s each on 8 vCPUs (AMD EPYC, Intel Xeon).", "HSE06 band edges of the host in our DFT code (16 atoms): 16 s on 16 vCPUs (AMD EPYC).", "HSE06 relaxation of the host's own cell in our DFT code (16 atoms): 155 s on 8 vCPUs (Intel Xeon).", "HSE06 band edges of the host in our DFT code (16 atoms): 84 s on 8 vCPUs (Intel Xeon).", "DD-RSH-CAM single point, with a search for lower states, in our DFT code, 2 runs (64 atoms): 124 to 175 s each on 8 vCPUs (AMD EPYC, Intel Xeon).", "DD-RSH-CAM relaxation, with a search for lower states, in our DFT code, 7 runs (64 atoms): 70 to 540 s each on 8 vCPUs (AMD EPYC, Intel Xeon).", "DD-RSH-CAM band edges of the host in our DFT code (16 atoms): 28 s on 16 vCPUs (AMD EPYC).", "DD-RSH-CAM relaxation of the host's own cell in our DFT code (16 atoms): 94 s on 8 vCPUs (AMD EPYC).", "DD-RSH-CAM band edges of the host in our DFT code (16 atoms): 79 s on 8 vCPUs (AMD EPYC).", "HSE06 single point of a reference in our DFT code, 2 runs (2 to 4 atoms): 32 to 38 s each on 8 vCPUs (AMD EPYC).", "r²SCAN single point, with a search for lower states, in our DFT code, 3 runs (64 atoms): 20 to 110 s each on 8 vCPUs (AMD EPYC, Intel Xeon).", "r²SCAN single point of a reference in our DFT code, 2 runs (2 to 4 atoms): 4 to 8 s each on 8 vCPUs (AMD EPYC)."]}